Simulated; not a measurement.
{"formula": "CoNiSi4", "space_group": "P4/mmm", "property": "Bader charges", "method": {"name": "r²SCAN, with Bader's analysis of the density", "program": "our DFT code", "known_error": "In our tests on over 100 crystals, our DFT code's and VASP's mean charges of an element differed by 0.01 e in the median, and by about 0.3 e at most, in perchlorates, where our DFT code's match a calculation with all the electrons."}, "notes": ["A Bader charge is not an oxidation state: in a salt it's usually smaller, and in an alloy it also counts how the atoms share the space.", "Our own script averages the atoms' charges, and gives any maximum of the density on a bond between two like atoms of a non-metal or metalloid to those atoms.", "Electrons between the atoms, as in an electride, count as an atom's unless the density has a maximum there."], "values": {"mean_charges_e": {"Co": -1.11, "Ni": -1.11, "Si": 0.56}, "mean_basin_volumes_Å3": {"Co": 13.2, "Ni": 13.5, "Si": 12.3}}, "structure": {"cell": {"a": 3.773, "c": 5.33}, "sites": [["Co", "1a", 0, 0, 0], ["Ni", "1d", 0.5, 0.5, 0.5], ["Si", "4i", 0, 0.5, 0.2458]], "relaxed_in": "r²SCAN", "starting_structure": "an ordered model of a disordered alloy, made by putting other elements into a structure from the Materials Project or the Crystallography Open Database and relaxing it with the learned potential PET-OMat"}, "ground_state": {"method": "r²SCAN", "program": "our DFT code", "energy_above_hull_meV_per_atom": 0, "magnetic_order": "none"}, "run_times": {"this_property": ["Our DFT code, r²SCAN single point with Bader charges (6 atoms, 1,210 k-points): 24 s on 4 vCPUs (AMD EPYC)."]}}